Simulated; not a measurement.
{"formula": "Ag6In", "space_group": "R-3", "property": "Bader charges", "method": {"name": "r²SCAN, with Bader's analysis of the density", "program": "our DFT code", "known_error": "In our tests on over 100 crystals, our DFT code's and VASP's mean charges of an element differed by 0.01 e in the median, and by about 0.3 e at most, in perchlorates, where our DFT code's match a calculation with all the electrons."}, "notes": ["A Bader charge is not an oxidation state: in a salt it's usually smaller, and in an alloy it also counts how the atoms share the space.", "Our own script averages the atoms' charges, and gives any maximum of the density on a bond between two like atoms of a non-metal or metalloid to those atoms.", "Electrons between the atoms, as in an electride, count as an atom's unless the density has a maximum there."], "values": {"mean_charges_e": {"Ag": -0.05, "In": 0.31}, "mean_basin_volumes_Å3": {"Ag": 17.9, "In": 19.0}}, "structure": {"cell": {"a": 12.309, "c": 2.894}, "sites": [["Ag", "18f", 0.0503, 0.2422, 0.6475], ["In", "3a", 0, 0, 0]], "relaxed_in": "r²SCAN", "starting_structure": "a calculated one from the Alexandria database"}, "ground_state": {"method": "r²SCAN", "program": "our DFT code", "energy_above_hull_meV_per_atom": 50, "magnetic_order": "none"}, "run_times": {"this_property": ["Our DFT code, r²SCAN single point with Bader charges (7 atoms, 864 k-points): 24 s on 4 vCPUs (Intel Xeon)."]}}